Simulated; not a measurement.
{"step": "NH3* + O* → NH2* + OH*", "face": "θ-CuAl₂(101)", "about": "Part of a network of reactions for the thermal atomic layer deposition of CuAl2 on itself. The slab was cut from the crystal at rev-vdW-DF2's lattice (a = 6.044, c = 4.870 Å), and is 6.3 Å thick, with its lowest 42% of atoms held and Al and Cu outermost. In rev-vdW-DF2 its surface energy is 20% above that of the lowest face that was tried, (001), at chemical potentials midway between those of the film's equilibria with its two neighbouring solids. In rev-vdW-DF2's tests of this slab with Cl, CO and an adatom, a finer k-mesh than the energies' moved an energy of adsorption by up to 0.03 eV (2.5%), a wider cell (where the site was the same) by 0.01 eV (1.1%), and more held layers by 0.11 eV (10.4%), where the percentages are of those energies' mean size. By rev-vdW-DF2's static energies this ending would take up more Al even at the film's Al-poor limit, so a lone fragment here binds to a face that would probably be partly covered. The film is taken to be this form of the crystal, though it may grow in another, or be amorphous.", "method": "Plane-wave PAW DFT in our DFT code. rev-vdW-DF2 made the structures and vibrations, from starts that learned potentials proposed, and r²SCAN+rVV10, optB88-vdW and RPBE are single points on those structures. optB88-vdW is close kin to rev-vdW-DF2, so their agreement shows little, and RPBE has no dispersion, so it binds large fragments too weakly. A star marks what is adsorbed. Each fragment is alone in its cell on a clean face, where a film that grows is crowded and rough. Energies are electronic, with no zero-point energy unless they say so. The slab is Al48Cu24, with its lowest 30 atoms held, in a cell of 1.41 nm² by 22.5 Å, with a dipole correction. Its k-mesh is 2×2 shifted for structures and 3×3 shifted for energies, which are extrapolated from a Gaussian smearing of 0.2 eV. Each energy had a search for lower electronic states. rev-vdW-DF2's also tested for a magnet, and the other methods have spin only where it found one. Wavenumbers are with the slab held still, so by the reduced mass the stretch of a bond to one of its atoms is too low, by up to about half where that atom is much the lighter. Reactants and products are each at their lowest found, and apart, from runs that aren't among those timed here. Atoms count as bonded within 1.22 times the sum of their covalent radii plus 0.1 Å, and hollows of different stacking aren't told apart.", "search": "The learned potential PET-MAD began 18 scans and 40 guesses with the bonds half made, and refined the lowest, which it also tried at 24 other places. Another learned potential climbed from 32 copies of the lowest tops. DFT tried 3 of the lowest paths, and a lower one may exist. Moves between sites and conformers are taken to be faster than the step. One calculator jumped between all these structures, which is the likely cause of any warning on its trajectory's energy.", "known_errors": ["Against 15 barriers of small molecules on Ru, Rh, Ir and NiAl, derived from measurements (three are those of functionals that match molecular beams, one of them RPBE), the mean absolute error was 0.41 eV (46% of the mean size) in rev-vdW-DF2, 0.50 (55%) in r²SCAN+rVV10, 0.35 (39%) in optB88-vdW and 0.16 (18%) in RPBE. On average rev-vdW-DF2 put the 7 from the gas 0.56 eV (77%) too low, the 5 splittings on the surface 0.29 eV (31%) too low and the 3 recombinations 0.28 eV (22%) too high. In rev-vdW-DF2, 29 differences between them of over 0.2 eV (0.87 on average) were 58% off, and 86% had the right sign. So rev-vdW-DF2 missed our pass mark (0.2 eV and 25%, with differences under 50% off and 85% right in sign). RPBE met it. Trends between faces are barely tested. No measured case had a halogen, a precursor or a large ligand, or was on Mo or a silicide.", "A random 162 steps were searched again on PET-MAD alone, about three times as hard and from another seed. In rev-vdW-DF2 its top was over 0.1 eV lower (about 14% of a typical barrier) in 24, and that much higher in 11. Only 10 of the lower ones were converged saddles that lead to the products, and those were at most 0.5 eV lower.", "As a test of the program alone, VASP made r²SCAN+rVV10 single points on the same structures for 1099 steps of smaller fragments without spin. Its barriers differed from our DFT code's by a mean 0.004 eV (0.6% of their mean size), and by at most 0.03."], "outcome": "The top is a saddle that was converged on DFT's forces, with a negative curvature along its mode. DFT relaxations from its two sides gave the structures before and after it. Those could stop at 0.05 eV/Å, so either may be a shelf and no true minimum.", "top_above_the_reactants_eV": {"rev-vdW-DF2": 0.7, "r²SCAN+rVV10": 0.71, "optB88-vdW": 0.73, "RPBE": 0.76, "range": "0.06 eV, 8% of their mean size (0.03 eV without RPBE)"}, "reaction_energy_eV": {"rev-vdW-DF2": 0.38, "r²SCAN+rVV10": 0.24, "optB88-vdW": 0.46, "RPBE": 0.1, "range": "0.36 eV, 122% of their mean size (0.22 eV without RPBE)", "signs": "agree"}, "rates": {"about": "By transition-state theory, at kT/h over the highest in free energy of the top and the two sides, with no tunnelling, diffusion or count of equivalent paths. Where two fragments meet, a constant is per site, and is to be multiplied by both coverages. The adsorbate's atoms vibrate harmonically on a rigid slab, with imaginary modes and those under 50 cm⁻¹ raised to that, which understates the entropy of what is loosely bound.", "°C": [200, 300, 400], "forward": {"rev-vdW-DF2_zero_point_change_to_the_top_eV": -0.11, "rev-vdW-DF2_prefactor_over_the_top_at_300_°C_per_s": "8.5e+11", "log10_rate_constant_per_s": {"rev-vdW-DF2": [5.7, 6.8, 7.5], "r²SCAN+rVV10": [5.6, 6.7, 7.5], "optB88-vdW": [5.4, 6.5, 7.3], "RPBE": [5.0, 6.2, 7.1], "range": [0.7, 0.6, 0.4], "range_without_RPBE": [0.3, 0.3, 0.2]}}, "backward": {"rev-vdW-DF2_zero_point_change_to_the_top_eV": -0.08, "rev-vdW-DF2_prefactor_over_the_top_at_300_°C_per_s": "1.3e+12", "log10_rate_constant_per_s": {"rev-vdW-DF2": [9.6, 10.0, 10.3], "r²SCAN+rVV10": [7.9, 8.6, 9.1], "optB88-vdW": [10.1, 10.4, 10.7], "RPBE": [5.9, 7.0, 7.7], "range": [4.2, 3.4, 3.0], "range_without_RPBE": [2.2, 1.8, 1.6]}}}, "in_rev-vdW-DF2": {"apart": {"NH3*": "N to 1 Al", "O*": "O to 3 Al", "NH2*": "N to 1 Al and 1 Cu", "OH*": "O to 1 Al and 1 Cu"}, "along_the_path": {"before": {"eV_against_the_top_on_the_structures_mesh": -0.77, "parting_N1–H2_Å": 1.03, "forming_H2–O5_Å": 4.24, "bonded": "N to 1 Al; O to 3 Al"}, "top": {"eV_against_the_top_on_the_structures_mesh": 0.0, "parting_N1–H2_Å": 1.47, "forming_H2–O5_Å": 1.13, "bonded": "N to 1 Al; O to 2 Al"}, "after": {"eV_against_the_top_on_the_structures_mesh": -0.01, "parting_N1–H2_Å": 1.69, "forming_H2–O5_Å": 1.05, "bonded": "N to 1 Al; O to 2 Al"}}, "at_the_top": {"bonds_to_the_slab_Å": {"N1–Al(s)": [1.89], "O5–Al(s)": [1.83, 1.86]}, "own_bonds_Å": {"N1–H3": 1.03, "N1–H4": 1.03, "H2–O5": 1.13}, "bader_charge_e": -1.77, "bader_charges_e": {"N1": -1.43, "H2": 0.56, "H3": 0.36, "H4": 0.35, "O5": -1.61}, "work_function_eV": {"clean": 4.6, "with_it": 4.26}, "largest_move_of_a_slab_atom_Å": 0.85, "wavenumbers_cm-1": "287i 159 205 366 447 509 518 678 690 987 1327 1399 1508 3333 3422", "structure_Å": "N1 0.00 0.00 1.42; H2 -0.97 -0.77 0.62; H3 -0.48 0.44 2.21; H4 0.76 -0.58 1.80; O5 -1.68 -1.14 -0.17; Al(s) 0.30 1.10 -0.08; Al(s) -0.78 -1.71 -1.69; Al(s) -3.02 0.07 -0.44"}}, "notes_on_the_results": {"doubts": ["The top moves an atom of the slab by 0.85 Å, so it doesn't simply lie on the face as that was cut."]}, "run_times": ["a search for a fragment's poses with the learned potential PET-MAD (76 atoms): 172 s on 16 vCPUs (Intel Xeon).", "a search for a step's saddles with the learned potential PET-MAD (77 atoms): 342 s on 16 vCPUs (Intel Xeon).", "rev-vdW-DF2 search for a saddle and its ends in our DFT code, with the learned potential PET-MAD choosing the steps (77 atoms): 1,101 s on 16 vCPUs (Intel Xeon).", "rev-vdW-DF2 relaxation of a slab in our DFT code (72 atoms): 53 s on 16 vCPUs (Intel Xeon).", "rev-vdW-DF2 single point on a slab in our DFT code, with a search for lower electronic states, 3 runs (72 to 77 atoms): 18 to 412 s each on 16 vCPUs (AMD EPYC, Intel Xeon).", "r²SCAN+rVV10 single point on a slab in our DFT code, with a search for lower electronic states, 2 runs (72 to 77 atoms): 152 to 257 s each on 16 vCPUs (Intel Xeon).", "optB88-vdW single point on a slab in our DFT code, with a search for lower electronic states, 2 runs (72 to 77 atoms): 28 to 37 s each on 16 vCPUs (AMD EPYC).", "RPBE single point on a slab in our DFT code, with a search for lower electronic states, 2 runs (72 to 77 atoms): 21 to 36 s each on 16 vCPUs (AMD EPYC).", "searches for saddles and their ends with a learned potential, and not DFT (77 atoms): 21 s on one shared H100.", "rev-vdW-DF2 force constants of an adsorbate by finite differences in our DFT code (77 atoms): 629 s on 16 vCPUs (Intel Xeon)."]}